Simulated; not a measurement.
{"title": "First ligand exchange, on amorphous HfO₂ with 6.7 OH per nm²: Si₂Cl₆ binds at O–H and loses Cl as HCl", "sort": "first ligand exchange", "process": "Steps of this sort occur in a precursor's half-cycle of atomic layer deposition. These molecules and this surface are one of many combinations that were calculated for comparison, and need not be a working process.", "equation": "O–H* + Si₂Cl₆ → O–Si(SiCl₃)Cl₂* + HCl", "notation": "A star marks what is bound to the surface. SiCl₃ is trichlorosilyl.", "surface": "amorphous HfO₂ with 6.7 OH per nm²", "molecules": ["Si₂Cl₆, hexachlorodisilane (HCDS)", "HCl, hydrogen chloride"], "series": [{"series": "on several surfaces: Si₂Cl₆ binds at X–H and loses Cl as HCl", "what_changes": "the surface", "here": "amorphous HfO₂ with 6.7 OH per nm²"}], "method": {"slab": "The slab was cut from a glass that the learned potential PET-MAD-S 1.6 quenched from the melt, and that r²SCAN+rVV10 relaxed to zero stress. Its lower part is held, and carries three split water molecules. That potential placed the water, and annealed the slab, and r²SCAN+rVV10 then chose among several forms. This is one patch of 1.2 nm² of one glass, whose sites differ from each other and from other patches'. For this record DFT relaxed all but the 49 held atoms of the slab's 105 (Hf₂₈H₁₄O₆₃), in a periodic cell of 11.05 by 10.82 Å at 92° (1.19 nm²) that is 30 Å high. Any DFT that went into making the slab beforehand, as for its lattice constants, was done in our DFT code, another plane-wave PAW code.", "dft": "Plane-wave PAW DFT in VASP 6.6.1, with a cutoff of 500 eV, the Γ point alone, Gaussian smearing of 0.01 eV and a dipole correction. Each gas is one molecule in a box, at the same cutoff. The PAW datasets are VASP's Cl_h, H_GW, Hf_sv_GW, O_GW_new and Si, whose projectors are applied in real space on slabs. Structures were converged on r²SCAN+rVV10's own forces, to 0.03 eV/Å unless a doubt says otherwise, by our optimiser, in which a learned potential only chooses the next point. Each energy is then a single point from a fresh start, with its total moment held at a whole number. Where a closed shell on a slab had orbitals that polarise easily, or a narrow gap, a start with opposed moments was tried too, and a triplet if that won, if the gap was narrow or, in r²SCAN+rVV10, if one atom had filled and empty levels close together. A molecule with a small gap was tried at other total moments. Other methods began from r²SCAN+rVV10's moments, and on a slab kept an open shell's total. The lowest state is given, and that search can miss a lower one. The values in HSE06-D3(BJ), rev-vdW-DF2 and RPBE are such single points on r²SCAN+rVV10's structures, and not those methods' own minima or saddles. RPBE has no dispersion term, so can put a state that dispersion binds, as it does a large adsorbed molecule, far too high. Short launches in RPBE start each run, seed its spins, and print the charges of r²SCAN+rVV10's orbitals, which they then hold still. Their energies and forces, of which VASP can warn, aren't used.", "search": "Paths were searched with the potential PET-MAD (PET-MAD-S 1.6, learned from r²SCAN without spin), with D3(BJ) added. From 22 choices of reacting atoms it relaxed 263 poses with the bonds half made, tried to climb from 37 of them to saddles, and drove the bonds from 20 other starts, and found 10 paths, repeats included. The choices were of these sorts: at an OH bonded to one Hf, with that group's own hydrogen; at an OH bonded to two Hf, with that group's own hydrogen; at an OH bonded to one Hf, with the proton of a neighbour, an OH bonded to one Hf; at an OH bonded to one Hf, with the proton of a neighbour, an OH bonded to two Hf; at an OH bonded to two Hf, with the proton of a neighbour, an OH bonded to two Hf. A second learned potential made 168 further searches for saddles and relaxed 200 poses of the adsorbed gas. The path that is given began as the second potential's proposal. 4 of the lowest paths were then tried in DFT. The record gives one that runs downhill from the gas if there is one, and otherwise the lowest, preferring those without side reactions. Each saddle has a negative curvature in DFT, and was followed down on both sides. A lower path, or another reaction altogether, may exist. Any barrier between the gas and the path's start wasn't searched for in DFT.", "zero_point_terms": "They are harmonic, from the vibrations of 11 atoms at and around the reacting bonds, with all the others held. Each is for r²SCAN+rVV10's own states, and needn't suit a method whose value is between others. DFT's are from central differences of 0.03 Å, which soften the turning of an X–H, so that a free H₂'s or HF's reads up to about 200i cm⁻¹. "}, "known_errors": ["This sort of step missed our check against measurements. Against 4 measured apparent activation energies, of silanes with silica's OH and of water with Al–CH₃, with zero-point terms added, r²SCAN+rVV10 was off by 0.27 eV on average (31% of their mean size), and too low in 2. On the same structures the error was 0.26 eV (30%) in HSE06-D3(BJ), 0.28 eV (33%) in rev-vdW-DF2, 0.48 eV (56%) in RPBE. Of 5 differences over 0.3 eV between those cases, r²SCAN+rVV10 had the right sign in 3, and was off by 0.45 eV (55%) on average. One reference was measured in supercritical CO₂, and one is our slope through two measured rates. No barrier of a metal precursor, or on a nitride, was checked. As a rough test of energies, one molecule's ligand exchanges in r²SCAN+rVV10 released this share of a whole cycle's measured heat, which includes the film's condensation: 72% for Al₂O₃. These checks, and any counts of repeated searches, are from calculations in our DFT code, another code. On our DFT code's structures for 81 cases, VASP's barriers and energies differed from that code's by a mean 0.016 eV in r²SCAN+rVV10 (1.4% of their mean size), by 0.009 eV or less in HSE06-D3(BJ) and RPBE (under 1%), and by 0.031 eV in rev-vdW-DF2 (3%). In the 38 quickest of 64 cases that were repeated whole, r²SCAN+rVV10's values differed by a median 0.013 eV (1%). But three of those searches ended with another path or site, and had values up to fourfold, or 1.5 eV, apart.", "In 97 random steps of this kind, searched with one potential, a second search with twice the tries found a path more than 0.1 eV lower, or one with no barrier, in 16, where barriers averaged 0.9 eV. Three slower ones hadn't ended, and neither search can find a mechanism that wasn't among its routes.", "In our DFT code, a finer k-mesh moved barriers and reaction energies by under 0.01 eV on average (under 1%), and by 0.17 eV at most.", "Energies are electronic ones, extrapolated to no smearing, with no zero-point, thermal or entropy terms and no spin–orbit coupling. They hold for this slab and coverage, and the slab's size wasn't varied for this case."], "doubts": ["Some of these results are doubtful; see the notes after them."], "reacting_bonds": {"site_and_mechanism": "at an OH bonded to one Hf, with that group's own hydrogen", "bonds_to_form": ["H101–Cl111", "Si106–O100"], "bonds_to_break": ["O100–H101", "Si106–Cl111"]}, "outcome": "One saddle was found on the path. The path's largest rise is from the path's start to the products apart.", "values": [{"quantity": "barrier, for a part of the step", "definition": "The energy of the saddle less that of the path's start.", "eV": null}, {"quantity": "saddle's energy from the gas, for a part of the step", "definition": "The energy of the saddle less that of the reactants apart. It's negative where the saddle lies below the gas's level.", "eV": null}, {"quantity": "reverse barrier, for a part of the step", "definition": "The energy of the saddle less that of intermediate 1. In RPBE, another of the path's saddles or minima gives a larger value, which is the one given.", "eV": null}, {"quantity": "largest rise", "definition": "Each method's own largest rise from one state to a later one, between the reactants and the products, among the states that it calculated. In r²SCAN+rVV10 it's from the path's start to the products apart.", "eV": {"r²SCAN+rVV10": 0.83, "HSE06-D3(BJ)": 0.77, "rev-vdW-DF2": 0.72, "RPBE": 0.44}, "agreement": "The slab's 3 methods with dispersion span 0.11 eV, or 13% of r²SCAN+rVV10's value.", "zero_point_term_to_add_eV": {"r²SCAN+rVV10": -0.15}}, {"quantity": "adsorption energy", "definition": "The energy of the path's start less that of the reactants apart. It's negative where the gas binds. In that state O100–Si106 formed already, though none of the step's bonds has parted. Places near the reacting sites were searched, and DFT also began from the lowest pose of a separate search over the whole face.", "eV": {"r²SCAN+rVV10": -1.75, "HSE06-D3(BJ)": -1.94, "rev-vdW-DF2": -1.49, "RPBE": 0.25}, "agreement": "The slab's 3 methods with dispersion agree on the sign, and span 0.45 eV, or 26% of r²SCAN+rVV10's value. RPBE, without dispersion, has the opposite sign to r²SCAN+rVV10.", "zero_point_term_to_add_eV": {"r²SCAN+rVV10": 0.04}}, {"quantity": "reaction energy", "definition": "The energy of the products apart less that of the reactants apart. It's negative where the step releases energy. The surface after was relaxed from this path's end, and may not be in its lowest form.", "eV": {"r²SCAN+rVV10": -0.91, "HSE06-D3(BJ)": -1.17, "rev-vdW-DF2": -0.77, "RPBE": -0.02}, "agreement": "The slab's 3 methods with dispersion agree on the sign, and span 0.40 eV, or 44% of r²SCAN+rVV10's value.", "zero_point_term_to_add_eV": {"r²SCAN+rVV10": -0.11}}, {"quantity": "reaction energy to the lowest product found", "definition": "The same equation's energy, to the lowest product of a separate search over sites and conformers, which a learned potential proposed and DFT relaxed. No path to that product was calculated. This case's series take this value. Its route or site, before it relaxed: with the Si set on two O of the face's, in a search over the places beside its anchor. In it O103 is bonded to Si106 and Hf55; Si106 is bonded to O103, Cl113, Cl112 and Si108. It's the lower of the two in r²SCAN+rVV10, but in RPBE the product of the plain reaction energy lies lower.", "eV": {"r²SCAN+rVV10": -1.13, "HSE06-D3(BJ)": -1.28, "rev-vdW-DF2": -0.95, "RPBE": 0.08}, "agreement": "The slab's 3 methods with dispersion agree on the sign, and span 0.33 eV, or 29% of r²SCAN+rVV10's value. RPBE, without dispersion, has the opposite sign to r²SCAN+rVV10."}, {"quantity": "reaction energy before anything leaves", "definition": "The energy of the path's end less that of the reactants apart.", "eV": {"r²SCAN+rVV10": -1.15, "HSE06-D3(BJ)": -1.35, "rev-vdW-DF2": -0.95, "RPBE": 0.37}, "agreement": "The slab's 3 methods with dispersion agree on the sign, and span 0.40 eV, or 35% of r²SCAN+rVV10's value. RPBE, without dispersion, has the opposite sign to r²SCAN+rVV10.", "zero_point_term_to_add_eV": {"r²SCAN+rVV10": -0.07}}, {"quantity": "desorption energy of what leaves", "definition": "The energy of the products apart less that of the path's end. It includes the surface's relaxation afterwards, and no barrier to it was searched for.", "eV": {"r²SCAN+rVV10": 0.24, "HSE06-D3(BJ)": 0.18, "rev-vdW-DF2": 0.18, "RPBE": -0.39}, "agreement": "The slab's 3 methods with dispersion agree on the sign, and span 0.06 eV, or 25% of r²SCAN+rVV10's value. RPBE, without dispersion, has the opposite sign to r²SCAN+rVV10.", "zero_point_term_to_add_eV": {"r²SCAN+rVV10": -0.04}}], "notes": ["Where two minima follow each other on the path, the saddle between them wasn't located. They can differ in conformation or in bonding.", "No rate is given, since the barrier or the vibrations that were calculated don't support one.", "HSE06-D3(BJ)'s exact exchange is on VASP's coarser grid (PRECFOCK = Fast). "], "states": {"about": "All of these are r²SCAN+rVV10's, unless a key names another method. An atom's number is its place in the cell, and a bonded neighbour is any atom within about 1.3 times the sum of the covalent radii, which at a saddle can be a mere contact. Energies count from the surface before the step, with any arriving gas far away. An imaginary wavenumber is from DFT's curvature along a direction that the optimiser's model gave, so its size is roughly a lower limit. Stiff vibrations are the harmonic ones above 1300 cm⁻¹, of the atoms around the reacting bonds alone. A slab's gap and edges are those of the whole thin slab at its k-points, surface states and underside included, so they aren't the material's own. Where a molecule has no bound empty level, its LUMO is a state of its box. The dipole is the whole cell's, and is positive where its positive end is on top. Bader's charges are from VASP's smooth valence density, in basins that critic2 found, and in tests lay up to 0.23 e from those of our DFT code (about 6% of Si's, and 10% of H's). Bader's charges are left out where their basins were doubtful, and on a slab with covalent bonds between like atoms, where their signs can mislead. Hirshfeld's are on another scale, and are usually several times smaller. ", "in_order": [{"state": "the surface before the step", "is": "a minimum", "lengths_Å": {"O100–H101": 0.97}, "stiff_vibrations_per_cm": [3643], "bonded_neighbours_Å": {"O100": "H101 0.97, Hf71 2.00", "H101": "O100 0.97"}, "bader_charges_e": {"O100": -1.3, "H101": 0.64}, "hirshfeld_charges_e": {"O100": -0.4, "H101": 0.1}, "gap_eV": {"r²SCAN+rVV10": 4.26, "HSE06-D3(BJ)": 5.28}, "band_edges_from_the_vacuum_eV": {"r²SCAN+rVV10": {"highest_filled": -5.68, "lowest_empty": -1.43}, "HSE06-D3(BJ)": {"highest_filled": -6.39, "lowest_empty": -1.11}}, "dipole_e_Å": 0.45}, {"state": "the arriving gas", "is": "a molecule of Si₂Cl₆", "lengths_Å": {"Si106–Cl111": 2.03}, "bonded_neighbours_Å": {"Si106": "Cl113 2.03, Cl111 2.03, Cl112 2.03, Si108 2.33", "Cl111": "Si106 2.03"}, "hirshfeld_charges_e": {"Si106": 0.26, "Cl111": -0.09}, "homo_lumo_gap_eV": {"r²SCAN+rVV10": 6.09, "HSE06-D3(BJ)": 6.83}}, {"state": "the path's start", "is": "a minimum", "energy_eV": -1.75, "lengths_Å": {"H101–Cl111": 2.71, "Si106–O100": 1.76, "O100–H101": 0.97, "Si106–Cl111": 2.21}, "stiff_vibrations_per_cm": [3696], "bonded_neighbours_Å": {"O100": "H101 0.97, Si106 1.76, Hf71 2.22", "H101": "O100 0.97", "Si106": "O100 1.76, O103 1.81, Cl111 2.21, Cl112 2.29, Cl113 2.38, Si108 2.37", "Cl111": "Si106 2.21"}, "bader_charges_e": {"O100": -1.45, "H101": 0.68, "Si106": 2.54, "Cl111": -0.75, "sum over the atoms from the gas": 0.06}, "hirshfeld_charges_e": {"O100": -0.27, "H101": 0.15, "Si106": 0.29, "Cl111": -0.12}, "gap_eV": {"r²SCAN+rVV10": 4.28, "HSE06-D3(BJ)": 5.19}, "dipole_e_Å": -0.5, "other_bonds_since_the_reactants": "Hf71–Cl113 and O103–Si106 formed"}, {"state": "the saddle", "is": "a saddle", "lengths_Å": {"H101–Cl111": 2.07, "Si106–O100": 1.69, "O100–H101": 0.99, "Si106–Cl111": 2.68}, "angles_deg": {"O100–H101–Cl111": 127, "Si106–Cl111–H101": 52, "H101–O100–Si106": 105, "Cl111–Si106–O100": 75}, "stiff_vibrations_per_cm": [3323], "bonded_neighbours_Å": {"O100": "H101 0.99, Si106 1.69, Hf71 2.22", "H101": "O100 0.99", "Si106": "O100 1.69, Cl112 2.05, Cl113 2.12, Cl111 2.68, Si108 2.35", "Cl111": "Si106 2.68"}, "bader_charges_e": {"O100": -1.48, "H101": 0.68, "Si106": 2.17, "Cl111": -0.72}, "hirshfeld_charges_e": {"O100": -0.26, "H101": 0.13, "Si106": 0.32, "Cl111": -0.25}, "gap_eV": {"r²SCAN+rVV10": 4.29, "HSE06-D3(BJ)": 5.36}, "other_bonds_since_the_reactants": "O51–Hf55 parted"}, {"state": "intermediate 1", "is": "a minimum", "energy_eV": -1.21, "lengths_Å": {"H101–Cl111": 1.78, "Si106–O100": 1.65, "O100–H101": 1.06, "Si106–Cl111": 3.65}, "stiff_vibrations_per_cm": [2131], "bonded_neighbours_Å": {"O100": "H101 1.06, Si106 1.65, Hf71 2.25", "H101": "O100 1.06", "Si106": "O100 1.65, Cl112 2.04, Cl113 2.05, Si108 2.35", "Cl111": "Hf73 2.94"}, "bader_charges_e": {"O100": -1.49, "H101": 0.64, "Si106": 2.26, "Cl111": -0.72}, "hirshfeld_charges_e": {"O100": -0.27, "H101": 0.08, "Si106": 0.35, "Cl111": -0.24}, "gap_eV": {"r²SCAN+rVV10": 4.06, "HSE06-D3(BJ)": 5.04}, "dipole_e_Å": 0.24, "other_bonds_since_the_reactants": "Hf24–O51 and Hf73–Cl111 formed, and O51–Hf55 parted"}, {"state": "the path's end", "is": "a minimum", "energy_eV": -1.15, "lengths_Å": {"H101–Cl111": 1.37, "Si106–O100": 1.61, "O100–H101": 1.51, "Si106–Cl111": 3.56}, "stiff_vibrations_per_cm": [1735], "bonded_neighbours_Å": {"O100": "Si106 1.61, Hf71 2.14", "H101": "Cl111 1.37", "Si106": "O100 1.61, Cl112 2.06, Cl113 2.07, Si108 2.35", "Cl111": "H101 1.37"}, "bader_charges_e": {"O100": -1.47, "H101": 0.45, "Si106": 2.38, "Cl111": -0.52}, "hirshfeld_charges_e": {"O100": -0.35, "H101": 0.07, "Si106": 0.33, "Cl111": -0.09}, "gap_eV": {"r²SCAN+rVV10": 4.3, "HSE06-D3(BJ)": 5.35}, "dipole_e_Å": 0.06, "other_bonds_since_the_reactants": "O51–Hf55 parted"}, {"state": "the surface after the step", "is": "a minimum", "lengths_Å": {"Si106–O100": 1.58}, "bonded_neighbours_Å": {"O100": "Si106 1.58, Hf71 2.05", "Si106": "O100 1.58, Cl113 2.05, Cl112 2.06, Si108 2.35"}, "hirshfeld_charges_e": {"O100": -0.39, "Si106": 0.32}, "gap_eV": {"r²SCAN+rVV10": 4.28, "HSE06-D3(BJ)": 5.26}, "band_edges_from_the_vacuum_eV": {"r²SCAN+rVV10": {"highest_filled": -6.05, "lowest_empty": -1.77}, "HSE06-D3(BJ)": {"highest_filled": -6.76, "lowest_empty": -1.5}}, "dipole_e_Å": 0.25}, {"state": "the leaving gas", "is": "a molecule of HCl", "lengths_Å": {"H101–Cl111": 1.28}, "stiff_vibrations_per_cm": [2971], "bonded_neighbours_Å": {"H101": "Cl111 1.28", "Cl111": "H101 1.28"}, "bader_charges_e": {"H101": 0.29, "Cl111": -0.29}, "hirshfeld_charges_e": {"H101": 0.11, "Cl111": -0.11}, "homo_lumo_gap_eV": {"r²SCAN+rVV10": 7.8, "HSE06-D3(BJ)": 8.3}}]}, "structures": {"about": "Positions in Å of the reacting groups and the atoms that hold them, with the vacuum along +z. The slab is periodic in its plane, so two bonded atoms may be printed a cell apart. The minima and saddles are r²SCAN+rVV10's.", "the path's start": "Hf71 7.46 6.63 15.42; O100 6.09 7.61 16.86; H101 5.84 8.53 16.72; O103 5.17 5.74 18.35; Si106 6.18 7.23 18.58; Cl107 5.80 7.87 22.23; Si108 6.71 6.70 20.83; Cl109 6.01 4.74 21.16; Cl110 8.70 6.65 21.28; Cl111 4.40 8.46 19.02; Cl112 7.56 9.04 18.83; Cl113 8.01 5.88 17.92", "the saddle": "Hf71 7.50 6.61 15.32; O100 7.14 7.43 17.35; H101 6.83 8.35 17.51; O103 4.83 5.39 18.67; Si106 7.99 6.99 18.74; Cl107 8.31 7.71 22.19; Si108 7.11 6.70 20.90; Cl109 5.18 7.33 21.20; Cl110 7.16 4.73 21.41; Cl111 7.09 9.47 19.24; Cl112 9.89 7.73 18.78; Cl113 8.32 5.01 18.07", "the path's end": "Hf71 7.52 6.62 15.35; O100 7.52 6.94 17.46; H101 7.96 8.34 17.81; O103 4.92 5.52 18.62; Si106 8.13 6.04 18.64; Cl107 8.60 7.25 22.00; Si108 7.19 6.49 20.75; Cl109 5.72 7.93 20.59; Cl110 6.40 4.83 21.62; Cl111 8.41 9.56 18.26; Cl112 10.15 6.38 18.84; Cl113 8.05 4.02 18.23"}, "notes_on_the_results": {"doubts": ["O100–H101 parted between intermediate 1 and the path's end, where no saddle was located, so the saddles given are those of other parts of the step.", "By intermediate 1, Hf24–O51 formed, and O51–Hf55 parted too. The equation doesn't show that, and the energies include it.", "Another proposed path, which might be lower, came to nothing in DFT. It reacted in another way first."]}, "run_times": ["search for the step's paths with the learned potential PET-MAD and D3(BJ) (113 atoms): 7,909 s on 16 vCPUs (AMD EPYC).", "first guesses at the step's saddles with the learned potential PET-MAD and D3(BJ) (113 atoms): 752 s on 16 vCPUs (AMD EPYC).", "searches for saddles and their ends with a learned potential, and not DFT, 3 runs (113 atoms): 20 to 655 s each on one shared H100.", "turning groups about their bonds, with no energies: 3 s on 4 vCPUs (AMD EPYC).", "relaxations with a learned potential, and not DFT, 2 runs (111 to 113 atoms): 33 to 44 s each on one shared H100.", "checks of the proposed structures with the learned potential PET-MAD and D3(BJ), 2 runs (113 atoms): 49 to 391 s each on 8 vCPUs (AMD EPYC).", "r²SCAN+rVV10 relaxation in VASP, with the learned potential PET-MAD choosing the steps, 12 runs (105 to 113 atoms): 354 to 1,548 s each on 32 vCPUs (AMD EPYC, Intel Xeon).", "r²SCAN+rVV10 single point in VASP, after a rough start in RPBE, 16 runs (105 to 113 atoms): 256 to 738 s each on 32 vCPUs (AMD EPYC, Intel Xeon).", "r²SCAN+rVV10 relaxation of a molecule in VASP, with the learned potential PET-MAD choosing the steps, 2 runs (2 to 8 atoms): 77 to 668 s each on 8 vCPUs (AMD EPYC).", "r²SCAN+rVV10 single point of a molecule in VASP, after a rough start in RPBE, 2 runs (2 to 8 atoms): 112 to 175 s each on 8 vCPUs (AMD EPYC).", "r²SCAN+rVV10 search for saddles and their ends in VASP, with the learned potential PET-MAD choosing the steps (113 atoms): 61,437 s on 32 vCPUs (AMD EPYC).", "search for the lowest product with the learned potential PET-MAD and D3(BJ) (113 atoms): 477 s on 16 vCPUs (AMD EPYC).", "relaxations with the learned potential PET-MAD and D3(BJ) (111 atoms): 230 s on 16 vCPUs (AMD EPYC).", "rev-vdW-DF2 single point in VASP, after a rough start in RPBE, 7 runs (105 to 113 atoms): 358 to 446 s each on 16 vCPUs (AMD EPYC, Intel Xeon).", "RPBE single point in VASP, after a rough start in RPBE, 7 runs (105 to 113 atoms): 215 to 362 s each on 16 vCPUs (AMD EPYC, Intel Xeon).", "HSE06-D3(BJ) single point in VASP, after a rough start in RPBE, 7 runs (105 to 113 atoms): 791 to 1,897 s each on 32 vCPUs (AMD EPYC, Intel Xeon).", "rev-vdW-DF2 single point of a molecule in VASP, after a rough start in RPBE, 2 runs (2 to 8 atoms): 46 to 82 s each on 8 vCPUs (AMD EPYC).", "RPBE single point of a molecule in VASP, after a rough start in RPBE, 2 runs (2 to 8 atoms): 21 to 45 s each on 8 vCPUs (AMD EPYC).", "HSE06-D3(BJ) single point of a molecule in VASP, after a rough start in RPBE, 2 runs (2 to 8 atoms): 29 to 70 s each on 8 vCPUs (AMD EPYC).", "r²SCAN+rVV10 force constants by finite differences in VASP, 6 runs (105 to 113 atoms): 1,825 to 8,655 s each on 32 vCPUs (AMD EPYC, Intel Xeon).", "r²SCAN+rVV10 force constants by finite differences in VASP, 2 runs (2 to 8 atoms): 385 to 2,089 s each on 8 vCPUs (AMD EPYC)."]}